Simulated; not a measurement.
{"formula": "CaZnSiO4·H2O", "space_group": "Cc", "property": "effective masses", "method": {"name": "r²SCAN without spin–orbit coupling or phonons, as the bare bands' conductivity masses, averaged over each edge's carriers at 300 K", "program": "The DFT code and BoltzTraP2 26.3.1", "known_error": "We have no test on bands as narrow as its holes', whose masses depend strongly on the functional, and whose real carriers often hop as small polarons, while in our tests the electrons' masses of 12 semiconductors were 8% off HSE06's."}, "notes": ["A carrier's mass is the harmonic mean over directions.", "The distance to the next band is the least at one k-point, among the states within 0.1 eV of the edge.", "The remaining notes are on the crystal's structure and ground state.", "The gap in r²SCAN is typically 20 to 30% too narrow, by our tests."], "structure": {"cell": {"a": 5.111, "b": 15.859, "c": 5.413, "beta": 103.27}, "sites": [["Ca", "4a", 0, 0.0726, 0], ["Zn", "4a", 0.1545, 0.2495, 0.3603], ["H", "4a", 0.2994, 0.0826, 0.5793], ["H", "4a", 0.4717, 0.0125, 0.7533], ["Si", "4a", 0.1647, 0.3619, 0.8788], ["O", "4a", 0.2563, 0.4547, 0.8063], ["O", "4a", 0.2809, 0.3405, 0.1774], ["O", "4a", 0.293, 0.0418, 0.7153], ["O", "4a", 0.2911, 0.2927, 0.7068], ["O", "4a", 0.3365, 0.1438, 0.3112]], "relaxed_in": "r²SCAN", "starting_structure": "a measured one from the Crystallography Open Database"}, "values": {"electron_mass_mₑ": 0.5, "electron_masses_by_direction_mₑ": {"at 2° from the normal to the ab plane": 0.46, "at 2° from a": 0.49, "along b": 0.57}, "electron_density_of_states_mass_mₑ": 0.49, "effective_density_of_conduction_states_at_300_K_per_cm3": 8.7e+18, "conduction_bottom_at": "Γ", "distance_to_the_next_conduction_band_eV": 2.7, "hole_mass_mₑ": 8.7, "hole_masses_by_direction_mₑ": {"normal to the ab plane": 5.2, "along a": 9.0, "along b": 26}, "hole_density_of_states_mass_mₑ": 8.4, "effective_density_of_valence_states_at_300_K_per_cm3": 6.1e+20, "valence_top_at": "Γ", "distance_to_the_next_valence_band_eV": 0.0}, "ground_state": {"method": "r²SCAN", "program": "dft", "energy_above_hull_meV_per_atom": 0, "magnetic_order": "none"}, "run_times": {"this_property": ["r²SCAN single point with band energies, 6 runs (20 atoms, 48 k-points): from 8 s (bands at 40 k-points) to 34 s (bands at 320 k-points) on 16 vCPUs (AMD EPYC), summing to 1.8 min.", "BoltzTraP2, band interpolation and Boltzmann transport (20 atoms, 6 bands, 566 irreducible k-points): 27 s on 4 vCPUs (Intel Xeon).", "Together these used 30 vCPU-minutes."]}}